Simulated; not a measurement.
{"formula": "Fe3RhIr", "space_group": "Cmcm", "property": "magnetic ground state among collinear orders", "method": {"name": "r²SCAN", "program": "dft", "known_error": "On metals of V to Ni other than oxides and halides in our tests, it told rightly whether a magnet has a net moment or is an antiferromagnet in 82 of 96, made strong magnets' net moments 14% too large on average, and gave moments to 13 of 22 that have no magnetic order. Its competing phases and elements may have used any of our builds. Put on one zero, their energies agreed within 0.13 meV per atom in nine of ten, but about one magnetic run in fifty ended in another state."}, "notes": ["The moments are spins alone, and a site's is that within a sphere whose radius is about 0.4 of its atom's shortest bond.", "A label such as Fe1 counts that element's sites, in the structure's order.", "The values with spin–orbit coupling rest on a further run, with no atom moved and the spins started along c. All the others leave it out.", "Moments that are too large can reverse the polarisation's sign, as they do in iron.", "r²SCAN puts the magnetic metals Cr, Fe and Co too low in energy beside many of their compounds, so one that has been made can seem unstable, most of all where that element is among its competing phases.", "In our tests r²SCAN made most magnetic metals' net moments too large, a few by over half. A weak moment can be several times too large, and even a large one may not be real.", "The magnetic orders were compared without spin–orbit coupling, which is strong on Rh and Ir, and can change which is lowest."], "caution": "Some of these results are doubtful; see the notes after them.", "values": {"magnetic_order": "ferromagnetic", "kind_of_order_is_decided_in_this_method": true, "net_moment_μB_per_formula_unit": 11.45, "magnetisation_T": 2.03, "site_moments_μB": {"Fe1": 3.15, "Fe3": 3.15, "Fe2": 3.39, "Rh": 1.11, "Ir": 0.98}, "spin_polarisation_at_fermi_level_percent": -68, "with_spin_orbit": {"sizes_of_spin_moments_μB": {"Fe": {"from": 3.16, "to": 3.39}, "Rh": 1.11, "Ir": 0.96}, "net_spin_moment_μB_per_formula_unit": 11.46}, "without_it_on_the_same_k_points": {"sizes_of_spin_moments_μB": {"Fe": {"from": 3.16, "to": 3.4}, "Rh": 1.12, "Ir": 0.98}, "net_spin_moment_μB_per_formula_unit": 11.51}, "list_of_orders": [{"order": "parallel spins", "energy_meV_per_magnetic_atom": 0}, {"order": "spins opposed in none of the Fe1–Fe1 pairs at 2.52 Å, none of the Fe2–Fe2 pairs at 2.96 Å and all of the Fe2–Fe3 pairs at 3.06 Å", "energy_meV_per_magnetic_atom": 60}, {"order": "spins opposed in none of the Fe1–Fe1 pairs at 2.52 Å, none of the Fe2–Fe2 pairs at 2.96 Å and half of the Fe2–Fe3 pairs at 3.06 Å", "energy_meV_per_magnetic_atom": 68}, {"order": "spins opposed in all of the Fe1–Fe1 pairs at 2.52 Å, all of the Fe2–Fe2 pairs at 2.96 Å and all of the Fe2–Fe3 pairs at 3.06 Å", "energy_meV_per_magnetic_atom": 172}]}, "structure": {"cell": {"a": 4.184, "b": 15.06, "c": 4.183}, "sites": [["Fe", "4c", 0, 0.0466, 0.25], ["Fe", "4c", 0, 0.25, 0.25], ["Fe", "4c", 0, 0.4532, 0.25], ["Rh", "4c", 0, 0.649, 0.25], ["Ir", "4c", 0, 0.8515, 0.25]], "relaxed_in": "r²SCAN", "starting_structure": "a calculated one from the Alexandria database"}, "ground_state": {"method": "r²SCAN", "program": "dft", "energy_above_hull_meV_per_atom": 19}, "notes_on_the_results": {"notes": ["By their coarse meshes of k-points, the list's energies can be several meV off.", "The polarisation is averaged over about 0.1 eV, and is negative since it favours the minority spin.", "The crystal's relaxation began in space group P2_1/m with 10 atoms in the primitive cell, and ended within 0.03 Å of the higher symmetry of space group Cmcm.", "This is the lowest state found from 43 collinear starts. The list's distances and energies, per Fe, are from rougher runs with fewer k-points, on the structure relaxed from parallel spins. With the two compared states relaxed and with the full k-points, the best other state lies 54 meV per Fe higher. The list leaves out further states, from +80 up."]}}